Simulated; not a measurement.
{"formula": "C15H19IN2O2S", "space_group": "P-1", "property": "electric field gradients and quadrupole couplings", "method": {"name": "r²SCAN+rVV10", "program": "dft", "known_error": "In our tests on 74 crystals, 83 quadrupole couplings of various elements lay typically 10% from the measured ones, and within 25% four times in five, though small ones can be far off."}, "notes": ["The gradients are for atoms at rest. Vzz is the tensor's principal value of largest size. A coupling is the size of eQVzz/h, for the isotope's tabulated quadrupole moment Q (Stone, IAEA, INDC(NDS)-0833, 2021). A site's number counts its element's sites in the structure's order.", "Spin–orbit coupling is left out, which can move the gradients at and beside I. In our tests it moved some heavy elements' by next to nothing, and Bi's in Bi₂Se₃ by over half.", "Our tests had no ²H, and no ¹⁴N in a molecule. Where water or a CH₃, NH₃ or NH₄ group turns, a measured coupling is an average, and can be far smaller.", "The remaining notes are on the crystal's structure and ground state.", "In a crystal of molecules, the gap in r²SCAN+rVV10 was typically 35 to 45% narrower than by G₀W₀ in our tests.", "With spin–orbit coupling a gap in r²SCAN+rVV10 is usually too narrow, so it needn't be nearer the real one than the gap without."], "structure": {"cell": {"a": 8.683, "b": 8.993, "c": 11.244, "alpha": 93.91, "beta": 107.99, "gamma": 102.52}, "sites": [["C", "2i", 0.0294, 0.4208, 0.3374], ["C", "2i", 0.0832, 0.8179, 0.9617], ["C", "2i", 0.1124, 0.9111, 0.8732], ["C", "2i", 0.1611, 0.542, 0.4357], ["C", "2i", 0.1625, 0.6971, 0.436], ["C", "2i", 0.1834, 0.6364, 0.1134], ["C", "2i", 0.1995, 0.7388, 0.018], ["C", "2i", 0.2549, 0.9246, 0.8402], ["C", "2i", 0.2704, 0.9758, 0.5125], ["C", "2i", 0.2887, 0.5023, 0.5273], ["C", "2i", 0.2834, 0.8132, 0.5265], ["C", "2i", 0.3699, 0.8434, 0.8975], ["C", "2i", 0.4083, 0.7674, 0.6204], ["C", "2i", 0.4144, 0.6113, 0.6199], ["C", "2i", 0.4523, 0.4451, 0.2888], ["H", "2i", 0.0287, 0.1947, 0.0124], ["H", "2i", -0.0184, 0.6915, 0.6305], ["H", "2i", 0.0228, 0.9751, 0.8299], ["H", "2i", 0.0921, 0.5518, 0.6879], ["H", "2i", 0.0611, 0.4113, 0.2507], ["H", "2i", 0.065, 0.7294, 0.3634], ["H", "2i", 0.0606, 0.6227, 0.1238], ["H", "2i", 0.1746, 0.9749, 0.4228], ["H", "2i", 0.2009, 0.5241, 0.0848], ["H", "2i", 0.2371, 0.0291, 0.5882], ["H", "2i", 0.2821, 1.0023, 0.7763], ["H", "2i", 0.2912, 0.3821, 0.5276], ["H", "2i", 0.2791, 0.6866, 0.2046], ["H", "2i", 0.3285, 0.3892, 0.29], ["H", "2i", 0.3878, 0.0512, 0.5138], ["H", "2i", 0.4014, 0.2078, 0.0685], ["H", "2i", 0.4259, 0.6959, 0.0259], ["H", "2i", 0.4757, 0.5689, 0.314], ["H", "2i", 0.4515, 0.4254, 0.1916], ["O", "2i", 0.2758, 0.1208, 0.2319], ["O", "2i", 0.466, 0.9472, 0.2649], ["N", "2i", 0.3377, 0.7537, 0.9832], ["N", "2i", 0.4821, 0.1514, 0.1239], ["S", "2i", 0.4405, 0.0986, 0.2535], ["I", "2i", 0.2719, 0.3358, 0.8779]], "relaxed_in": "r²SCAN+rVV10", "starting_structure": "a measured one from the Crystallography Open Database"}, "values": {"sites": {"C1": {"Vzz_1e21_V_per_m2": 0.77, "asymmetry": 0.61}, "C2": {"Vzz_1e21_V_per_m2": 2.42, "asymmetry": 0.25}, "C3": {"Vzz_1e21_V_per_m2": 4.54, "asymmetry": 0.08}, "C4": {"Vzz_1e21_V_per_m2": 3.76, "asymmetry": 0.22}, "C5": {"Vzz_1e21_V_per_m2": 2.36, "asymmetry": 0.22}, "C6": {"Vzz_1e21_V_per_m2": 1.37, "asymmetry": 0.35}, "C7": {"Vzz_1e21_V_per_m2": -3.66, "asymmetry": 0.67}, "C8": {"Vzz_1e21_V_per_m2": 2.08, "asymmetry": 0.68}, "C9": {"Vzz_1e21_V_per_m2": 1.17, "asymmetry": 0.47}, "C10": {"Vzz_1e21_V_per_m2": 2.32, "asymmetry": 0.31}, "C11": {"Vzz_1e21_V_per_m2": 3.13, "asymmetry": 0.36}, "C12": {"Vzz_1e21_V_per_m2": -2.65, "asymmetry": 0.24}, "C13": {"Vzz_1e21_V_per_m2": 1.93, "asymmetry": 0.72}, "C14": {"Vzz_1e21_V_per_m2": 3.22, "asymmetry": 0.32}, "C15": {"Vzz_1e21_V_per_m2": 1.13, "asymmetry": 0.27}, "H1": {"Vzz_1e21_V_per_m2": 2.78, "asymmetry": 0.07, "isotope": "2H", "quadrupole_coupling_size_MHz": 0.192, "highest_NQR_line_MHz": 0.147}, "H2": {"Vzz_1e21_V_per_m2": 2.83, "asymmetry": 0.04, "isotope": "2H", "quadrupole_coupling_size_MHz": 0.195, "highest_NQR_line_MHz": 0.149}, "H3": {"Vzz_1e21_V_per_m2": 2.81, "asymmetry": 0.04, "isotope": "2H", "quadrupole_coupling_size_MHz": 0.194, "highest_NQR_line_MHz": 0.147}, "H4": {"Vzz_1e21_V_per_m2": 2.75, "asymmetry": 0.04, "isotope": "2H", "quadrupole_coupling_size_MHz": 0.19, "highest_NQR_line_MHz": 0.145}, "H5": {"Vzz_1e21_V_per_m2": 2.79, "asymmetry": 0.03, "isotope": "2H", "quadrupole_coupling_size_MHz": 0.193, "highest_NQR_line_MHz": 0.146}, "H6": {"Vzz_1e21_V_per_m2": 2.77, "asymmetry": 0.09, "isotope": "2H", "quadrupole_coupling_size_MHz": 0.191, "highest_NQR_line_MHz": 0.148}, "H7": {"Vzz_1e21_V_per_m2": 2.7, "asymmetry": 0.05, "isotope": "2H", "quadrupole_coupling_size_MHz": 0.187, "highest_NQR_line_MHz": 0.142}, "H8": {"Vzz_1e21_V_per_m2": 2.8, "asymmetry": 0.05, "isotope": "2H", "quadrupole_coupling_size_MHz": 0.194, "highest_NQR_line_MHz": 0.148}, "H9": {"Vzz_1e21_V_per_m2": 2.67, "asymmetry": 0.04, "isotope": "2H", "quadrupole_coupling_size_MHz": 0.185, "highest_NQR_line_MHz": 0.14}, "H10": {"Vzz_1e21_V_per_m2": 2.82, "asymmetry": 0.04, "isotope": "2H", "quadrupole_coupling_size_MHz": 0.195, "highest_NQR_line_MHz": 0.148}, "H11": {"Vzz_1e21_V_per_m2": 2.88, "asymmetry": 0.08, "isotope": "2H", "quadrupole_coupling_size_MHz": 0.199, "highest_NQR_line_MHz": 0.153}, "H12": {"Vzz_1e21_V_per_m2": 2.85, "asymmetry": 0.09, "isotope": "2H", "quadrupole_coupling_size_MHz": 0.197, "highest_NQR_line_MHz": 0.152}, "H13": {"Vzz_1e21_V_per_m2": 2.75, "asymmetry": 0.03, "isotope": "2H", "quadrupole_coupling_size_MHz": 0.19, "highest_NQR_line_MHz": 0.144}, "H14": {"Vzz_1e21_V_per_m2": 2.83, "asymmetry": 0.04, "isotope": "2H", "quadrupole_coupling_size_MHz": 0.196, "highest_NQR_line_MHz": 0.149}, "H15": {"Vzz_1e21_V_per_m2": 2.82, "asymmetry": 0.04, "isotope": "2H", "quadrupole_coupling_size_MHz": 0.195, "highest_NQR_line_MHz": 0.148}, "H16": {"Vzz_1e21_V_per_m2": 2.86, "asymmetry": 0.23, "isotope": "2H", "quadrupole_coupling_size_MHz": 0.198, "highest_NQR_line_MHz": 0.16}, "H17": {"Vzz_1e21_V_per_m2": 2.79, "asymmetry": 0.21, "isotope": "2H", "quadrupole_coupling_size_MHz": 0.193, "highest_NQR_line_MHz": 0.155}, "H18": {"Vzz_1e21_V_per_m2": 2.82, "asymmetry": 0.07, "isotope": "2H", "quadrupole_coupling_size_MHz": 0.195, "highest_NQR_line_MHz": 0.149}, "H19": {"Vzz_1e21_V_per_m2": 2.74, "asymmetry": 0.05, "isotope": "2H", "quadrupole_coupling_size_MHz": 0.19, "highest_NQR_line_MHz": 0.144}, "O1": {"Vzz_1e21_V_per_m2": 11.8, "asymmetry": 0.09, "isotope": "17O", "quadrupole_coupling_size_MHz": 7.31, "highest_NQR_line_MHz": 2.19}, "O2": {"Vzz_1e21_V_per_m2": 11.3, "asymmetry": 0.26, "isotope": "17O", "quadrupole_coupling_size_MHz": 7.02, "highest_NQR_line_MHz": 2.08}, "N1": {"Vzz_1e21_V_per_m2": -3.76, "asymmetry": 0.71, "isotope": "14N", "quadrupole_coupling_size_MHz": 1.86, "highest_NQR_line_MHz": 1.72}, "N2": {"Vzz_1e21_V_per_m2": -9.33, "asymmetry": 0.34, "isotope": "14N", "quadrupole_coupling_size_MHz": 4.61, "highest_NQR_line_MHz": 3.85}, "S": {"Vzz_1e21_V_per_m2": 7.32, "asymmetry": 0.1, "isotope": "33S", "quadrupole_coupling_size_MHz": 12.3, "highest_NQR_line_MHz": 6.15}, "I": {"Vzz_1e21_V_per_m2": 7.59, "asymmetry": 0.69, "Vzz_axis": "at 19° to the line to its nearest atom, an H", "isotope": "127I", "quadrupole_coupling_size_MHz": 126, "highest_NQR_line_MHz": 35.2}}}, "ground_state": {"method": "r²SCAN+rVV10", "program": "dft", "energy_above_hull_meV_per_atom": 172, "magnetic_order": "none"}, "notes_on_the_results": {"notes": ["By Löwdin's projections, I's p orbital along the axis of Vzz holds 1.85 electrons, and the two across it 1.92 each on average. These counts move charge from anions to cations, so they compare only between sites with like neighbours, and to about 0.03 electron. In our tests an imbalance of under 0.2 electron followed the gradient poorly."]}, "run_times": {"this_property": ["r²SCAN+rVV10 single point with electric field gradients (80 atoms, 60 k-points): 51 s on 16 vCPUs (Intel Xeon).", "r²SCAN+rVV10 single point (80 atoms, 60 k-points): 50 s on 16 vCPUs (AMD EPYC).", "Together these used 27 vCPU-minutes."]}}